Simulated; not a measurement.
{"formula": "ScRuSbO6", "space_group": "P4_2nm", "property": "refractive index and optical absorption", "method": {"name": "r²SCAN by independent particles, moved to HSE06's gap, without excitons, local fields, phonons or spin–orbit coupling", "program": "dft", "known_error": "We have no test on magnets, and in our tests on 54 other crystals with direct gaps over 1.2 eV, it missed the refractive index measured below the gap by 3% on average."}, "notes": ["Spin–orbit coupling, which is left out, may change the gap and this spectrum.", "The onsets share the error of HSE06's gap. In our one test on a magnet of a 4d or 5d metal HSE06's gap was about 2 eV wider than the measured one, and in 44 magnetic insulators of 3d metals it missed by 0.7 eV on average.", "The remaining notes are on the crystal's structure and ground state.", "The magnetic orders were compared without spin–orbit coupling, which is strong on Ru, and can change which is lowest.", "r²SCAN can choose the wrong magnetic order, or give one to a crystal that really has none."], "caution": "Some of these results are doubtful; see the notes after them.", "values": {"refractive_index_at_long_wavelengths": 2.26, "electronic_permittivity": 5.1, "refractive_index_at_589_nm": 2.38, "refractive_index_at_589_nm_by_polarisation": {"across c": 2.3, "along c": 2.52}, "birefringence_at_long_wavelengths": 0.17, "birefringence_at_589_nm": 0.212, "abbe_number": null, "onset_of_direct_absorption_at_1_per_μm_eV": 2.5, "onset_above_band_gap_eV": 0.03, "onset_of_direct_absorption_at_10_per_μm_eV": 3.38, "direct_absorption_at_589_nm_per_μm": 0, "efficiency_of_an_ideal_solar_cell_0.5_μm_thick_by_direct_absorption_percent": 10.1}, "structure": {"cell": {"a": 4.679, "c": 9.415}, "sites": [["Sc", "2a", 0, 0, 0], ["Ru", "2a", 0, 0, 0.3304], ["Sb", "2a", 0, 0, 0.664], ["O", "4c", 0.1866, 0.1866, 0.4956], ["O", "4c", 0.2004, 0.2004, 0.1661], ["O", "4c", 0.2017, 0.2017, 0.8235]], "relaxed_in": "r²SCAN", "starting_structure": "a calculated one from the Alexandria database"}, "ground_state": {"method": "r²SCAN", "program": "dft", "energy_above_hull_meV_per_atom": 39, "magnetic_order": "antiferromagnetic"}, "notes_on_the_results": {"notes": ["Every transition is moved up by 1.53 eV, which makes the least direct gap 2.48 eV, as in HSE06. That is also its band gap, to within 0.02 eV.", "The transition across r²SCAN's least direct gap is forbidden or nearly so: its Kane energy 2|p|²/m is under 0.01 eV. No transition at that point up to 3.0 eV higher has a mean Kane energy of 1 eV.", "The polarisations' onsets lie close together: their spread, from where one reaches 1 per μm to where all do, is 0.07 eV.", "Up to 9 eV, the mean ε₂, smoothed by 0.1 eV, has peaks of 0.65 at 2.6 eV, 1.9 at 3.4 eV, 5.7 at 4.8 eV and 6.6 at 8.2 eV.", "The mean index rises by 0.2055 from 656 to 486 nm, for an Abbe number of 6.7, which doesn't count, since the crystal absorbs at or near those wavelengths.", "Sunlight (AM1.5G) offers 6.6 mA/cm² above the band gap of 2.47 eV, of which a film 500 nm thick on a mirror, with no reflection at its front, absorbs 5.1. With only the radiative loss of a perfect absorber with that gap, a film's efficiency would be 10.1%. That is as uncertain as the absorption near the edge.", "The shift exceeds the gap that it corrects, so the strength of the absorption near the edge is uncertain. Where that absorption is strong, the index is uncertain too, even at long wavelengths. In a magnet one shift for all transitions is crude, and those within an ion's own shell, which colour many such crystals, are missing. If p, d or f levels of Sb form a band edge, spin–orbit coupling mixes them, which can brighten a weak or forbidden transition, though not one that parity forbids.", "The remaining notes are on the crystal's structure and ground state.", "Without a U, the gap in r²SCAN of a compound with moments on an open d shell can be several times too narrow."]}, "run_times": {"this_property": ["HSE06 single point with band energies (36 atoms, 32 k-points, bands at 5 k-points, spin-polarised): 2.6 min on 32 vCPUs (AMD EPYC).", "r²SCAN single point with independent-particle optics, 2 runs (36 atoms, 100 k-points, spin-polarised): 88 s (1 k-point for the optics, 85 empty bands) and 19 min (135 empty bands, k·p interpolation between the k-points) on 16 vCPUs (AMD EPYC).", "Together these used 6.9 vCPU-hours."]}}